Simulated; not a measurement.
{"formula": "Sc15Si9C", "space_group": "P6_3mc", "property": "relaxed structure and formation energy", "method": {"name": "r²SCAN", "program": "dft", "known_error": "On alloys and other crystals with few anions or none in our tests, it missed measured formation enthalpies by 0.05 eV per atom and volumes by 1.5% on average. Its competing phases and elements may have used any of our builds. Put on one zero, their energies agreed within 0.13 meV per atom in nine of ten, but about one magnetic run in fifty ended in another state."}, "notes": ["A learned potential took the relaxation's first steps, and DFT finished it. No distortion of lower symmetry was looked for, except any that an order of spins or orbitals brings, so the crystal may be unstable against one.", "The hull is built from a list of measured and predicted phases of these elements, in the same method. Most of those were relaxed by a learned potential and then loosely by DFT, which in a few left the potential's cell as it was.", "In our tests the cohesive energies of 22 transition metals missed by 0.4 eV per atom on average, and a compound carries its elements' errors in proportion.", "The states at the Fermi level are averaged over about 0.1 eV.", "A label such as Sc1 counts that element's sites, in the structure's order.", "The formation energy is relative to hcp Sc (ferromagnetic in r²SCAN, unlike the real metal; the moments lower that metal by about 40 meV per Sc atom), diamond Si and graphite.", "Our list of phases has no other structure of this formula, so none was compared."], "values": {"formation_energy_eV_per_atom": -0.827, "energy_above_hull_meV_per_atom": 0, "cohesive_energy_eV_per_atom": 5.23, "band_gap_eV": 0.0, "states_at_fermi_level_per_eV_per_atom": 0.57, "unenhanced_sommerfeld_coefficient_mJ_per_K2_per_mol_of_atoms": 1.34, "density_g_per_cm3": 3.29, "volume_Å3_per_atom": 18.98, "magnetic_order": "none", "dimensions_of_bonding": 3, "is_polar": true, "nearest_neighbours_Å": {"Sc–C": 2.27, "Sc–Si": 2.73}, "neighbours": {"Sc1": "5 Si at 2.73 to 3.30 Å and 10 Sc at 3.28 to 3.50 Å", "Sc2 and Sc3": "1 C at 2.27 Å, 5 Si (4 at 2.75 to 3.03 and 1 at 3.40 to 3.51 Å) and 8 Sc at 3.21 to 3.47 Å", "Sc4": "6 Si (1 at 2.80, 2 at 2.82 and 3 at 2.84 Å) and 8 Sc (2 at 2.95 and 6 at 3.37 to 3.47 Å)", "Si1": "9 Sc at 2.73 to 3.30 Å and 1 Si at 3.12 Å", "Si2": "9 Sc (8 at 2.76 to 2.94 and 1 at 3.51 Å) and 1 Si at 3.12 Å", "Si3": "9 Sc (8 at 2.75 to 3.03 and 1 at 3.40 Å) and 2 Si at 3.33 Å", "C": "6 Sc at 2.27 Å [CSc₆ octahedron]"}, "lowest_mixture_of_other_formulas": [{"formula": "Sc20Si12C", "space_group": "P2/m", "share_of_atoms": 0.88, "formation_energy_eV_per_atom": -0.82, "structure_is_by_analogy": true}, {"formula": "Sc3SiC", "space_group": "Pm-3m", "share_of_atoms": 0.067, "formation_energy_eV_per_atom": -0.78, "structure_is_by_analogy": true}, {"formula": "ScSi", "space_group": "Cmcm", "share_of_atoms": 0.053, "formation_energy_eV_per_atom": -0.87, "structure_is_from": "the Materials Project"}], "energy_above_that_mixture_meV_per_atom": -7}, "structure": {"cell": {"a": 13.65, "c": 5.88}, "sites": [["Sc", "6c", 0.0801, 0.9199, 0], ["Sc", "6c", 0.255, 0.745, 0.4695], ["Sc", "6c", 0.4119, 0.5881, 0.0233], ["Sc", "12d", 0.0104, 0.3382, 0.747], ["Si", "6c", 0.1321, 0.8679, 0.4791], ["Si", "6c", 0.1991, 0.8009, 0.023], ["Si", "6c", 0.4668, 0.5332, 0.4887], ["C", "2b", "1/3", "2/3", 0.2464]], "relaxed_in": "r²SCAN", "before_relaxation": {"source": "a guess, made by putting other elements into another crystal's structure, and relaxing or resizing it with learned potentials", "space_group": "P6_3mc", "cell": {"a": 13.655, "c": 5.859}, "sites": [["Sc", "6c", 0.0806, 0.9194, 0], ["Sc", "6c", 0.2552, 0.7448, 0.4789], ["Sc", "6c", 0.4114, 0.5886, 0.0204], ["Sc", "12d", 0.0057, 0.3363, 0.7496], ["Si", "6c", 0.1316, 0.8684, 0.4906], ["Si", "6c", 0.1995, 0.8005, 0.0111], ["Si", "6c", 0.4674, 0.5326, 0.4956], ["C", "2b", "1/3", "2/3", 0.251]]}}, "notes_on_the_results": {"notes": ["The relaxed crystal is itself among the listed phases, one built by analogy with a form of Er₁₅Si₉C.", "No lower state came from starting with parallel or opposed spins."]}, "run_times": {"relaxation_and_ground_state": ["The learned potential PET-MAD, first guess at the structure, which DFT may not use (50 atoms): 11 s on 4 vCPUs (AMD EPYC).", "r²SCAN single point, 13 runs: from 28 s (50 atoms, 16 k-points, spin-polarised) to 8.2 min (100 atoms, 36 k-points, spin-polarised, light settings) on 16 vCPUs (Intel Xeon), summing to 26 min.", "r²SCAN relaxation (50 atoms, 63 k-points, 6 steps): 94 s on 16 vCPUs (Intel Xeon).", "r²SCAN single point with band energies (50 atoms, 63 k-points, bands at 54 k-points): 1.7 min on 16 vCPUs (Intel Xeon).", "Together these used 7.9 vCPU-hours."]}}